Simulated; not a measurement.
{"pair": "Sc–Hf", "atomic_numbers": [21, 72], "series": ["Short-range repulsion between Sc and another atom", "Short-range repulsion between Hf and another atom"], "about": "The energy of two neutral atoms as they're pushed together, over that of the separate atoms in the same method. It sets how an ion scatters and slows in plasma etching, sputtering and implantation. Each value is that of the lowest electronic state found with the nuclei at rest. A real collision can be too fast to stay in that state, and can eject electrons, and in a solid the neighbours change the last few eV.", "method": "All-electron calculations in PySCF, spin-unrestricted, with scalar relativity (spin-free X2C), Gaussian nuclei, density fitting and no spin–orbit coupling. The basis is Dyall's uncontracted all-electron triple-zeta one, to which we added even-tempered diffuse functions, and d and f functions in its gaps. It has no counterpoise correction. Of the functionals, r²SCAN is the main one, and only ωB97M-V has a term for dispersion.", "search": "At each distance r²SCAN searched the spins and the numbers of filled σ, π, δ and φ orbitals, in the like double-zeta basis, with real orbitals and the symmetry C2v. It moved one electron at a time, tried the neighbouring distances' configurations and orbitals, and tried opposite spins on the two atoms. The other methods ranked up to twelve of its configurations within 2 eV of its lowest, in that basis. Its own lowest few and each of theirs were then run in the triple-zeta basis, where each method gives its lowest. They all start from r²SCAN's orbitals, so they can miss a state that it puts higher or lacks, as where Hartree–Fock would part the two spins further, or slide into another of the same symmetry. No solution's stability was tested, so one may be a saddle point, and too high. For each free atom, up to eight within 2 eV were run in every method. A d-block atom was also run from every high-spin filling of its s and d orbitals, and of their hybrids. Under about 100 eV, Hartree–Fock then made a like search of its own for the pair, and gives the lower of its two results. MP2 and CCSD(T) weren't run on that search's states.", "correlated_methods": "CCSD(T) is unrestricted MP2 in the triple-zeta basis, plus the difference between CCSD(T) and MP2 in the double-zeta one, without its highest empty orbitals. For the pair it's the lowest over the configurations that are lowest in r²SCAN, ωB97M-V or MP2. A run with an amplitude over 0.6 has broken down, and isn't counted, for the pair or for an atom. CCSD(T) also needs the same Hartree–Fock determinant in both bases. So under 100 eV it isn't given where a jump in the difference between their MP2 correlation energies suggests otherwise, as at about 0.2% of points. MP2 and CCSD(T) correlate the outer 33 of the 93 electrons, and are given only at distances where a gap still lies between those and the rest. In MP2 tests of four heavy pairs that freeze shallow shells, that raised the repulsion by up to 4% at 20 to 110 eV, and by up to 16% at a few eV.", "formulas": "ZBL, Kr–C and Molière aren't calculations of this pair. They're the general screened Coulomb formulas that simulators of sputtering and implantation use, with the last two on Firsov's screening length, as in SDTrimSP's manual (Mutzke et al., report IPP 2019-02).", "numerical_checks": "A sample of 89 pairs was searched again, about twice as widely. Atoms with open d shells are the hardest to search, and there is one such atom in 39 of those pairs, and two in 14. Of the sample's 1845 distances, the second search was over 0.05 eV lower at 5 (at worst by 0.08 eV, for Mg–La at 2.2 Å, or 4% of its energy of 2.11 eV), and the first at 4 (at worst by 0.12 eV, for Br–Zr at 2 Å, or 7.1% of its energy of -1.67 eV). At 24 test geometries of 12 pairs, a much finer grid, exact integrals on the same density, and dropping fewer nearly dependent functions each moved r²SCAN's repulsion by at most 0.004 eV, and at most 0.7%.", "lab_check": "This sort of pair hasn't been checked against measurements, which we have only for pairs of noble gases. Pairs of noble gases missed our check against 26 curves of 14 pairs, which were fitted to the scattering of fast beams between 1954 and 1974, and mostly come from one review (Leonas, Sov. Phys. Usp. 15, 266 (1973)). At the middles of those curves, from 0.4 to 78 eV, r²SCAN's closest approach is off by a mean 5.4% (the mark was 5%, the signed mean is +3.7% and the worst 13%), CCSD(T)'s by 5.4% and the ZBL formula's by 9.7%. In its changes between pairs, of a mean 0.61 Å, r²SCAN is off by 21% (the mark was a third), with the right sign in 219 of the 222 over 0.1 Å.", "doubts": ["All the methods lack spin–orbit coupling, which is strong in Hf. In rough tests of six pairs with W, Pt, Pb or Bi (smeared r²SCAN without spin, in the double-zeta basis), it raised the repulsion by 8 to 48% at 2 to 5 eV, and moved it by up to 5% near 35 eV, and by at most 0.6% over 200 eV. So the last few eV are probably too low, and the free atom's spin needn't be the real one's.", "Some of these results are doubtful; see the notes after them."], "free_atoms_in_r²SCAN": {"Sc": {"spin": 1, "highest_filled_level_eV": -3.69}, "Hf": {"spin": 2, "highest_filled_level_eV": -3.78}}, "energies_eV": [{"distance_Å": 0.3, "r²SCAN": 8568.1, "LDA": 8551.3, "PBE0": 8564.1, "ωB97M-V": 8568.9, "Hartree–Fock": 8568.6, "ZBL": 9370.0, "Kr–C": 8768.5, "Molière": 9311.6}, {"distance_Å": 0.35, "r²SCAN": 5707.3, "LDA": 5693.3, "PBE0": 5704.5, "ωB97M-V": 5708.6, "Hartree–Fock": 5708.9, "ZBL": 6285.2, "Kr–C": 5864.9, "Molière": 6515.8}, {"distance_Å": 0.4, "r²SCAN": 3904.1, "LDA": 3892.2, "PBE0": 3901.9, "ωB97M-V": 3905.4, "Hartree–Fock": 3905.8, "ZBL": 4363.1, "Kr–C": 4050.5, "Molière": 4701.8}, {"distance_Å": 0.45, "r²SCAN": 2717.3, "LDA": 2707.5, "PBE0": 2715.8, "ωB97M-V": 2718.6, "Hartree–Fock": 2718.7, "ZBL": 3113.1, "Kr–C": 2870.8, "Molière": 3467.9}, {"distance_Å": 0.5, "r²SCAN": 1937.3, "LDA": 1929.1, "PBE0": 1936.5, "ωB97M-V": 1938.7, "Hartree–Fock": 1939.6, "ZBL": 2271.5, "Kr–C": 2078.8, "Molière": 2599.3}, {"distance_Å": 0.6, "r²SCAN": 1056.9, "LDA": 1050.5, "PBE0": 1057.0, "ωB97M-V": 1058.7, "Hartree–Fock": 1061.8, "ZBL": 1274.2, "Kr–C": 1147.7, "Molière": 1510.9}, {"distance_Å": 0.7, "r²SCAN": 610.8, "LDA": 605.4, "PBE0": 611.3, "ωB97M-V": 612.8, "Hartree–Fock": 617.8, "ZBL": 753.3, "Kr–C": 668.0, "Molière": 906.3}, {"distance_Å": 0.8, "r²SCAN": 359.8, "LDA": 355.3, "PBE0": 360.9, "ωB97M-V": 362.2, "Hartree–Fock": 368.6, "ZBL": 463.0, "Kr–C": 404.2, "Molière": 555.5}, {"distance_Å": 0.9, "r²SCAN": 216.7, "LDA": 212.8, "PBE0": 217.9, "ωB97M-V": 219.4, "Hartree–Fock": 226.2, "ZBL": 293.4, "Kr–C": 251.7, "Molière": 346.1}, {"distance_Å": 1.0, "r²SCAN": 133.8, "LDA": 130.4, "PBE0": 135.1, "ωB97M-V": 136.4, "Hartree–Fock": 143.6, "ZBL": 190.7, "Kr–C": 160.1, "Molière": 218.3}, {"distance_Å": 1.1, "r²SCAN": 84.29, "LDA": 81.56, "PBE0": 85.54, "ωB97M-V": 86.74, "Hartree–Fock": 93.15, "MP2": 84.33, "CCSD(T)": 87.53, "ZBL": 126.7, "Kr–C": 103.5, "Molière": 139.1}, {"distance_Å": 1.2, "r²SCAN": 53.81, "LDA": 51.35, "PBE0": 54.94, "ωB97M-V": 56.07, "Hartree–Fock": 61.91, "MP2": 53.94, "CCSD(T)": 56.85, "ZBL": 85.78, "Kr–C": 67.7, "Molière": 89.4}, {"distance_Å": 1.3, "r²SCAN": 34.39, "LDA": 31.8, "PBE0": 35.12, "ωB97M-V": 36.1, "Hartree–Fock": 41.3, "MP2": 34.21, "CCSD(T)": 36.9, "ZBL": 59.13, "Kr–C": 44.73, "Molière": 57.85}, {"distance_Å": 1.4, "r²SCAN": 21.51, "LDA": 19.1, "PBE0": 22.14, "ωB97M-V": 23.1, "Hartree–Fock": 27.71, "MP2": 21.32, "CCSD(T)": 23.72, "ZBL": 41.42, "Kr–C": 29.78, "Molière": 37.66}, {"distance_Å": 1.5, "r²SCAN": 13.08, "LDA": 10.76, "PBE0": 13.59, "ωB97M-V": 14.43, "Hartree–Fock": 18.74, "MP2": 12.83, "CCSD(T)": 14.91, "ZBL": 29.44, "Kr–C": 19.96, "Molière": 24.64}, {"distance_Å": 1.6, "r²SCAN": 7.446, "LDA": 5.336, "PBE0": 7.929, "ωB97M-V": 8.74, "Hartree–Fock": 12.87, "MP2": 7.305, "CCSD(T)": 9.078, "ZBL": 21.21, "Kr–C": 13.44, "Molière": 16.19}, {"distance_Å": 1.8, "r²SCAN": 1.716, "LDA": -0.079, "PBE0": 2.073, "ωB97M-V": 2.657, "Hartree–Fock": 6.222, "MP2": 1.903, "CCSD(T)": 2.966, "ZBL": 11.41, "Kr–C": 6.175, "Molière": 7.072}, {"distance_Å": 2.0, "r²SCAN": -0.616, "LDA": -2.189, "PBE0": -0.21, "ωB97M-V": 0.419, "Hartree–Fock": 3.385, "MP2": -0.028, "CCSD(T)": 0.545, "ZBL": 6.382, "Kr–C": 2.875, "Molière": 3.128}, {"distance_Å": 2.2, "r²SCAN": -1.297, "LDA": -2.711, "PBE0": -0.881, "ωB97M-V": -0.274, "Hartree–Fock": 1.762, "MP2": -0.269, "CCSD(T)": -0.378, "ZBL": 3.682, "Kr–C": 1.353, "Molière": 1.397}], "closest_approach": {"about": "The turning point of a head-on collision with that energy in the centre-of-mass frame, by interpolating each method's energies.", "values": [{"energy_eV": 1, "distance_Å": {"r²SCAN": 1.843, "LDA": 1.741, "PBE0": 1.869, "ωB97M-V": 1.923, "MP2": 1.858, "CCSD(T)": 1.945, "ZBL": 2.708, "Kr–C": 2.281, "Molière": 2.284}, "formulas'_errors_in_%_of_r²SCAN's_distance": {"ZBL": 46.9, "Kr–C": 23.7, "Molière": 23.9}, "of_the_methods_but_Hartree–Fock": {"spread_in_%_of_r²SCAN's_distance": 11.1, "against_ZBL": "all stop the atoms closer together"}}, {"energy_eV": 3, "distance_Å": {"r²SCAN": 1.737, "LDA": 1.665, "PBE0": 1.753, "ωB97M-V": 1.782, "Hartree–Fock": 2.038, "MP2": 1.741, "CCSD(T)": 1.798, "ZBL": 2.277, "Kr–C": 1.989, "Molière": 2.01}, "formulas'_errors_in_%_of_r²SCAN's_distance": {"ZBL": 31.1, "Kr–C": 14.5, "Molière": 15.8}, "of_the_methods_but_Hartree–Fock": {"spread_in_%_of_r²SCAN's_distance": 7.7, "against_ZBL": "all stop the atoms closer together"}}, {"energy_eV": 10, "distance_Å": {"r²SCAN": 1.549, "LDA": 1.512, "PBE0": 1.558, "ωB97M-V": 1.574, "Hartree–Fock": 1.667, "MP2": 1.546, "CCSD(T)": 1.581, "ZBL": 1.844, "Kr–C": 1.676, "Molière": 1.716}, "formulas'_errors_in_%_of_r²SCAN's_distance": {"ZBL": 19.1, "Kr–C": 8.2, "Molière": 10.8}, "of_the_methods_but_Hartree–Fock": {"spread_in_%_of_r²SCAN's_distance": 4.5, "against_ZBL": "all stop the atoms closer together"}}, {"energy_eV": 30, "distance_Å": {"r²SCAN": 1.33, "LDA": 1.312, "PBE0": 1.335, "ωB97M-V": 1.342, "Hartree–Fock": 1.38, "MP2": 1.328, "CCSD(T)": 1.347, "ZBL": 1.494, "Kr–C": 1.398, "Molière": 1.453}, "formulas'_errors_in_%_of_r²SCAN's_distance": {"ZBL": 12.4, "Kr–C": 5.2, "Molière": 9.3}, "of_the_methods_but_Hartree–Fock": {"spread_in_%_of_r²SCAN's_distance": 2.7, "against_ZBL": "all stop the atoms closer together"}}, {"energy_eV": 100, "distance_Å": {"r²SCAN": 1.063, "LDA": 1.056, "PBE0": 1.065, "ωB97M-V": 1.068, "Hartree–Fock": 1.083, "ZBL": 1.16, "Kr–C": 1.108, "Molière": 1.175}, "formulas'_errors_in_%_of_r²SCAN's_distance": {"ZBL": 9.2, "Kr–C": 4.3, "Molière": 10.5}, "of_the_methods_but_Hartree–Fock": {"spread_in_%_of_r²SCAN's_distance": 1.1, "against_ZBL": "all stop the atoms closer together"}}, {"energy_eV": 300, "distance_Å": {"r²SCAN": 0.835, "LDA": 0.833, "PBE0": 0.836, "ωB97M-V": 0.837, "Hartree–Fock": 0.841, "ZBL": 0.895, "Kr–C": 0.862, "Molière": 0.931}, "formulas'_errors_in_%_of_r²SCAN's_distance": {"ZBL": 7.1, "Kr–C": 3.2, "Molière": 11.4}, "of_the_methods_but_Hartree–Fock": {"spread_in_%_of_r²SCAN's_distance": 0.5, "against_ZBL": "all stop the atoms closer together"}}, {"energy_eV": 1000, "distance_Å": {"r²SCAN": 0.61, "LDA": 0.609, "PBE0": 0.61, "ωB97M-V": 0.61, "Hartree–Fock": 0.611, "ZBL": 0.645, "Kr–C": 0.625, "Molière": 0.68}, "formulas'_errors_in_%_of_r²SCAN's_distance": {"ZBL": 5.8, "Kr–C": 2.4, "Molière": 11.6}, "of_the_methods_but_Hartree–Fock": {"spread_in_%_of_r²SCAN's_distance": 0.2, "against_ZBL": "all stop the atoms closer together"}}, {"energy_eV": 3000, "distance_Å": {"r²SCAN": 0.436, "LDA": 0.4355, "PBE0": 0.4359, "ωB97M-V": 0.4361, "Hartree–Fock": 0.4361, "ZBL": 0.4557, "Kr–C": 0.4434, "Molière": 0.4748}, "formulas'_errors_in_%_of_r²SCAN's_distance": {"ZBL": 4.5, "Kr–C": 1.7, "Molière": 8.9}, "of_the_methods_but_Hartree–Fock": {"spread_in_%_of_r²SCAN's_distance": 0.1, "against_ZBL": "all stop the atoms closer together"}}]}, "momentum_transfer_cross_section": {"about": "The classical scattering integral of 1 − cos θ over the impact area, at that energy in the centre-of-mass frame, by our own quadrature. A calculated curve counts only where it's positive, so the pair's attraction is left out. The nuclear stopping is the energy that the moving atom loses to one at rest, integrated over the impact area, and so is that area times half its loss in a head-on collision. It's for the elements' mean masses, and leaves out electronic stopping.", "values": [{"energy_eV": 100, "area_Å²": {"r²SCAN": 4.12, "LDA": 4.06, "PBE0": 4.14, "ωB97M-V": 4.16, "ZBL": 4.92, "Kr–C": 4.45, "Molière": 4.93}, "formulas'_errors_in_%_of_r²SCAN's_area": {"ZBL": 19.6, "Kr–C": 8.1, "Molière": 19.8}, "nuclear_stopping": {"Sc on Hf": {"energy_in_the_laboratory_eV": 125, "eV_Å²": {"r²SCAN": 166.0, "ZBL": 198.0}}, "Hf on Sc": {"energy_in_the_laboratory_eV": 497, "eV_Å²": {"r²SCAN": 657.0, "ZBL": 786.0}}}}, {"energy_eV": 300, "area_Å²": {"r²SCAN": 2.59, "LDA": 2.57, "PBE0": 2.6, "ωB97M-V": 2.61, "ZBL": 3.0, "Kr–C": 2.78, "Molière": 3.19}, "formulas'_errors_in_%_of_r²SCAN's_area": {"ZBL": 15.7, "Kr–C": 7.1, "Molière": 23.2}, "nuclear_stopping": {"Sc on Hf": {"energy_in_the_laboratory_eV": 376, "eV_Å²": {"r²SCAN": 313.0, "ZBL": 362.0}}, "Hf on Sc": {"energy_in_the_laboratory_eV": 1491, "eV_Å²": {"r²SCAN": 1240.0, "ZBL": 1440.0}}}}, {"energy_eV": 1000, "area_Å²": {"r²SCAN": 1.44, "LDA": 1.44, "PBE0": 1.44, "ωB97M-V": 1.44, "ZBL": 1.62, "Kr–C": 1.51, "Molière": 1.79}, "formulas'_errors_in_%_of_r²SCAN's_area": {"ZBL": 12.2, "Kr–C": 5.1, "Molière": 24.4}, "nuclear_stopping": {"Sc on Hf": {"energy_in_the_laboratory_eV": 1252, "eV_Å²": {"r²SCAN": 580.0, "ZBL": 651.0}}, "Hf on Sc": {"energy_in_the_laboratory_eV": 4970, "eV_Å²": {"r²SCAN": 2300.0, "ZBL": 2580.0}}}}, {"energy_eV": 3000, "area_Å²": {"r²SCAN": 0.762, "LDA": 0.76, "PBE0": 0.762, "ωB97M-V": 0.762, "ZBL": 0.842, "Kr–C": 0.795, "Molière": 0.933}, "formulas'_errors_in_%_of_r²SCAN's_area": {"ZBL": 10.6, "Kr–C": 4.3, "Molière": 22.4}, "nuclear_stopping": {"Sc on Hf": {"energy_in_the_laboratory_eV": 3756, "eV_Å²": {"r²SCAN": 920.0, "ZBL": 1020.0}}, "Hf on Sc": {"energy_in_the_laboratory_eV": 14911, "eV_Å²": {"r²SCAN": 3650.0, "ZBL": 4040.0}}}}]}, "electronic_states": {"about": "In r²SCAN. The screening is the energy as a share of the bare nuclei's repulsion. The spin is the excess of electrons with one spin over those with the other, or 2S. Where S² is well over S(S + 1), the determinant mixes several spin states, and its spin needn't be the true ground state's. Other methods' spins are given where their lowest configuration's differs. A dipole is positive if the second atom's end is. The next configuration's energy is over the lowest's, and is given only where one that was run lies within 1 eV. It has to differ in its numbers of σ, π, δ or φ electrons, or of doubly filled orbitals.", "values": [{"distance_Å": 0.3, "screening": 0.118, "electrons": "33 σ, 40 π, 16 δ, 4 φ", "spin": 1, "S²": 0.76, "highest_filled_level_eV": -5.65, "dipole_D": 1.13, "next_configuration_eV": 0.94, "starts_tried": 6}, {"distance_Å": 0.35, "screening": 0.0917, "electrons": "34 σ, 39 π, 16 δ, 4 φ", "spin": 1, "S²": 0.83, "highest_filled_level_eV": -5.51, "dipole_D": -0.82, "next_configuration_eV": 0.53, "starts_tried": 12}, {"distance_Å": 0.4, "screening": 0.0717, "electrons": "34 σ, 39 π, 16 δ, 4 φ", "spin": 1, "S²": 0.78, "highest_filled_level_eV": -5.11, "dipole_D": 0.11, "next_configuration_eV": 0.95, "starts_tried": 11}, {"distance_Å": 0.45, "screening": 0.0562, "electrons": "34 σ, 39 π, 16 δ, 4 φ", "spin": 1, "S²": 0.77, "highest_filled_level_eV": -5.07, "dipole_D": -0.11, "starts_tried": 11}, {"distance_Å": 0.5, "screening": 0.0445, "electrons": "34 σ, 39 π, 16 δ, 4 φ", "spin": 1, "S²": 0.76, "highest_filled_level_eV": -5.09, "dipole_D": -0.32, "starts_tried": 11}, {"distance_Å": 0.6, "screening": 0.0291, "electrons": "34 σ, 39 π, 16 δ, 4 φ", "spin": 1, "S²": 0.76, "highest_filled_level_eV": -5.11, "dipole_D": -0.31, "next_configuration_eV": 0.98, "starts_tried": 11}, {"distance_Å": 0.7, "screening": 0.0196, "electrons": "34 σ, 39 π, 16 δ, 4 φ", "spin": 1, "S²": 0.76, "highest_filled_level_eV": -4.91, "dipole_D": -0.11, "next_configuration_eV": 0.78, "starts_tried": 13}, {"distance_Å": 0.8, "screening": 0.0132, "electrons": "35 σ, 38 π, 16 δ, 4 φ", "spin": 3, "S²": 3.75, "highest_filled_level_eV": -4.71, "dipole_D": -1.18, "spin_in_other_methods": {"PBE0": 1, "ωB97M-V": 1, "Hartree–Fock": 1}, "next_configuration_eV": 0.27, "starts_tried": 15}, {"distance_Å": 0.9, "screening": 0.00896, "electrons": "35 σ, 38 π, 16 δ, 4 φ", "spin": 3, "S²": 3.76, "highest_filled_level_eV": -4.78, "dipole_D": -0.34, "spin_in_other_methods": {"LDA": 1}, "next_configuration_eV": 0.12, "starts_tried": 18}, {"distance_Å": 1.0, "screening": 0.00614, "electrons": "36 σ, 37 π, 16 δ, 4 φ", "spin": 1, "S²": 0.76, "highest_filled_level_eV": -4.08, "dipole_D": -0.1, "spin_in_other_methods": {"Hartree–Fock": 3}, "next_configuration_eV": 0.29, "starts_tried": 18}, {"distance_Å": 1.1, "screening": 0.00426, "electrons": "36 σ, 38 π, 15 δ, 4 φ", "spin": 3, "S²": 3.76, "highest_filled_level_eV": -3.9, "dipole_D": -0.1, "next_configuration_eV": 0.77, "starts_tried": 17}, {"distance_Å": 1.2, "screening": 0.00297, "electrons": "36 σ, 38 π, 15 δ, 4 φ", "spin": 3, "S²": 3.76, "highest_filled_level_eV": -3.05, "dipole_D": -0.15, "spin_in_other_methods": {"Hartree–Fock": 5}, "next_configuration_eV": 0.42, "starts_tried": 18}, {"distance_Å": 1.3, "screening": 0.00205, "electrons": "36 σ, 39 π, 14 δ, 4 φ", "spin": 3, "S²": 3.77, "highest_filled_level_eV": -2.8, "dipole_D": -0.64, "spin_in_other_methods": {"Hartree–Fock": 5}, "next_configuration_eV": 0.06, "starts_tried": 19}, {"distance_Å": 1.4, "screening": 0.00138, "electrons": "36 σ, 39 π, 14 δ, 4 φ", "spin": 3, "S²": 3.77, "highest_filled_level_eV": -2.66, "dipole_D": -0.88, "spin_in_other_methods": {"Hartree–Fock": 5}, "next_configuration_eV": 0.27, "starts_tried": 20}, {"distance_Å": 1.5, "screening": 0.000901, "electrons": "36 σ, 40 π, 13 δ, 4 φ", "spin": 1, "S²": 0.76, "highest_filled_level_eV": -2.7, "dipole_D": -1.49, "spin_in_other_methods": {"Hartree–Fock": 5}, "next_configuration_eV": 0.06, "starts_tried": 21}, {"distance_Å": 1.6, "screening": 0.000547, "electrons": "36 σ, 40 π, 13 δ, 4 φ", "spin": 1, "S²": 0.76, "highest_filled_level_eV": -2.54, "dipole_D": -1.71, "spin_in_other_methods": {"Hartree–Fock": 5}, "next_configuration_eV": 0.34, "starts_tried": 25}, {"distance_Å": 1.8, "screening": 0.000142, "electrons": "37 σ, 40 π, 12 δ, 4 φ", "spin": 1, "S²": 0.77, "highest_filled_level_eV": -2.67, "dipole_D": -3.99, "next_configuration_eV": 0.02, "starts_tried": 21}, {"distance_Å": 2.0, "screening": -5.66e-05, "electrons": "37 σ, 40 π, 12 δ, 4 φ", "spin": 1, "S²": 0.76, "highest_filled_level_eV": -2.86, "dipole_D": -3.46, "next_configuration_eV": 0.3, "starts_tried": 21}, {"distance_Å": 2.2, "screening": -0.000131, "electrons": "37 σ, 40 π, 12 δ, 4 φ", "spin": 1, "S²": 0.78, "highest_filled_level_eV": -2.96, "dipole_D": -0.31, "spin_in_other_methods": {"Hartree–Fock": 3}, "next_configuration_eV": 0.1, "starts_tried": 19}]}, "convergence_with_the_basis": [{"distance_Å": 0.45, "r²SCAN_eV": {"double_zeta": 2748.5, "triple_zeta": 2717.3, "quadruple_zeta": 2714.4}, "triple_over_quadruple_in_%": 0.1}, {"distance_Å": 0.8, "r²SCAN_eV": {"double_zeta": 370.0, "triple_zeta": 359.8, "quadruple_zeta": 358.6}, "triple_over_quadruple_in_%": 0.4}, {"distance_Å": 1.3, "r²SCAN_eV": {"double_zeta": 35.7, "triple_zeta": 34.39, "quadruple_zeta": 34.02}, "triple_over_quadruple_in_%": 1.1}, {"distance_Å": 1.8, "r²SCAN_eV": {"double_zeta": 1.801, "triple_zeta": 1.716, "quadruple_zeta": 1.698}, "triple_over_quadruple_in_%": 1.1}], "against_VASP": {"about": "How close VASP's PAW files can come. These are other runs than those above: r²SCAN without spin and with Fermi smearing of 0.3 eV, for the pair and its atoms, so that both codes treat spin and occupations alike. The values are free energies. VASP had its PBE-made files, a cubic box of 11 Å and the stated cutoff. Its error is against PySCF with all electrons, and includes those of its frozen cores, its overlapping spheres, its cutoff and its box, and that of PySCF's basis. The box's reached 3.5% in tests with Cs, at 3 eV. VASP's error is given as a percentage only where the all-electron repulsion is over 3 eV. A null is a run that didn't converge or finish, as VASP's may not where its spheres overlap far.", "values": [{"distance_Å": 1.0, "all_electrons_eV": 133.2, "VASP_eV": {"Sc and Hf at 400 eV": 8.922, "Sc_sv and Hf_pv at 400 eV": 168.9, "Sc_sv_GW and Hf_sv_GW at 900 eV": 146.5}, "error_in_%": {"Sc and Hf at 400 eV": -93.3, "Sc_sv and Hf_pv at 400 eV": 26.8, "Sc_sv_GW and Hf_sv_GW at 900 eV": 9.9}}, {"distance_Å": 1.1, "all_electrons_eV": 84.18, "VASP_eV": {"Sc and Hf at 400 eV": 5.186, "Sc_sv and Hf_pv at 400 eV": 109.9, "Sc_sv_GW and Hf_sv_GW at 900 eV": 96.05}, "error_in_%": {"Sc and Hf at 400 eV": -93.8, "Sc_sv and Hf_pv at 400 eV": 30.6, "Sc_sv_GW and Hf_sv_GW at 900 eV": 14.1}}, {"distance_Å": 1.2, "all_electrons_eV": 53.72, "VASP_eV": {"Sc and Hf at 400 eV": 2.742, "Sc_sv and Hf_pv at 400 eV": 70.47, "Sc_sv_GW and Hf_sv_GW at 900 eV": 61.95}, "error_in_%": {"Sc and Hf at 400 eV": -94.9, "Sc_sv and Hf_pv at 400 eV": 31.2, "Sc_sv_GW and Hf_sv_GW at 900 eV": 15.3}}, {"distance_Å": 1.3, "all_electrons_eV": 34.04, "VASP_eV": {"Sc and Hf at 400 eV": 0.851, "Sc_sv and Hf_pv at 400 eV": 43.99, "Sc_sv_GW and Hf_sv_GW at 900 eV": 39.03}, "error_in_%": {"Sc and Hf at 400 eV": -97.5, "Sc_sv and Hf_pv at 400 eV": 29.2, "Sc_sv_GW and Hf_sv_GW at 900 eV": 14.6}}, {"distance_Å": 1.4, "all_electrons_eV": 21.08, "VASP_eV": {"Sc and Hf at 400 eV": -0.623, "Sc_sv and Hf_pv at 400 eV": 26.41, "Sc_sv_GW and Hf_sv_GW at 900 eV": 23.9}, "error_in_%": {"Sc and Hf at 400 eV": -103.0, "Sc_sv and Hf_pv at 400 eV": 25.3, "Sc_sv_GW and Hf_sv_GW at 900 eV": 13.4}}, {"distance_Å": 1.5, "all_electrons_eV": 12.5, "VASP_eV": {"Sc and Hf at 400 eV": -1.648, "Sc_sv and Hf_pv at 400 eV": 15.09, "Sc_sv_GW and Hf_sv_GW at 900 eV": 14.05}, "error_in_%": {"Sc and Hf at 400 eV": -113.2, "Sc_sv and Hf_pv at 400 eV": 20.7, "Sc_sv_GW and Hf_sv_GW at 900 eV": 12.4}}, {"distance_Å": 1.6, "all_electrons_eV": 6.88, "VASP_eV": {"Sc and Hf at 400 eV": -2.249, "Sc_sv and Hf_pv at 400 eV": 8.05, "Sc_sv_GW and Hf_sv_GW at 900 eV": 7.689}, "error_in_%": {"Sc and Hf at 400 eV": -132.7, "Sc_sv and Hf_pv at 400 eV": 17.0, "Sc_sv_GW and Hf_sv_GW at 900 eV": 11.8}}, {"distance_Å": 1.8, "all_electrons_eV": 1.022, "VASP_eV": {"Sc and Hf at 400 eV": -2.624, "Sc_sv and Hf_pv at 400 eV": 1.261, "Sc_sv_GW and Hf_sv_GW at 900 eV": 1.158}}, {"distance_Å": 2.0, "all_electrons_eV": -1.169, "VASP_eV": {"Sc and Hf at 400 eV": -2.591, "Sc_sv and Hf_pv at 400 eV": -1.096, "Sc_sv_GW and Hf_sv_GW at 900 eV": -1.197}}, {"distance_Å": 2.2, "all_electrons_eV": -1.935, "VASP_eV": {"Sc and Hf at 400 eV": -2.507, "Sc_sv and Hf_pv at 400 eV": -1.892, "Sc_sv_GW and Hf_sv_GW at 900 eV": -1.968}}]}, "notes_on_the_results": {"doubts": ["At 1.8, 2 Å a coupled-cluster amplitude is over 0.25, so one determinant describes the pair poorly, and MP2 and CCSD(T) are less sure there.", "At 1.4, 1.5, 1.6 Å MP2 is over 1.5 eV and over 10% from CCSD(T), so its second order isn't enough there."]}, "run_times": ["a free atom's levels in PySCF, in r²SCAN and then Hartree–Fock, to choose its frozen core, 2 runs (1 atoms): 15 to 20 s each on 16 vCPUs (AMD EPYC).", "all-electron runs of a free atom in PySCF: a search of its configurations in r²SCAN, and then LDA, PBE0, ωB97M-V, Hartree–Fock, MP2 and CCSD(T), 2 runs (1 atoms): 60 to 657 s each on 16 vCPUs (AMD EPYC).", "all-electron runs of the pair at each distance in PySCF: a search of its configurations in r²SCAN, and then LDA, PBE0, ωB97M-V, Hartree–Fock, MP2 and CCSD(T) (2 atoms): 18,380 s on 32 vCPUs (AMD EPYC).", "a search of the pair's configurations, in all-electron Hartree–Fock in PySCF (2 atoms): 9,794 s on 16 vCPUs (AMD EPYC).", "all-electron runs of a free atom in PySCF, from each high-spin filling of its s and d orbitals: r²SCAN, LDA, PBE0, ωB97M-V, Hartree–Fock, MP2 and CCSD(T), 2 runs (1 atoms): 57 to 282 s each on 16 vCPUs (AMD EPYC).", "all-electron r²SCAN single points without spin in PySCF, of the pair and its atoms (2 atoms): 496 s on 16 vCPUs (AMD EPYC)."]}